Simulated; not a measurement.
{"formula": "Li4MnSnW2O12", "space_group": "P1", "property": "magnetic ground state among collinear orders", "method": {"name": "r²SCAN+U (U = 1.7 eV on Mn and 3 eV on W)", "program": "dft", "known_error": "On oxides and halides with a U in our tests, it told rightly whether a magnet has a net moment or is an antiferromagnet in 158 of 184, missed measured ordered moments by 0.3 μB on average, and gave an order to 10 of 11 that really have none. Its competing phases and elements may have used any of our builds. Put on one zero, their energies agreed within 0.13 meV per atom in nine of ten, but about one magnetic run in fifty ended in another state."}, "notes": ["The moments are spins alone, and a site's is that within a sphere whose radius is about 0.4 of its atom's shortest bond.", "The values with spin–orbit coupling rest on a further run, with no atom moved and the spins started along c. All the others leave it out.", "In our tests on oxides, the gap in r²SCAN with a U missed measured ones by 0.5 eV on average, and was about as often too wide as too narrow."], "caution": "Some of these results are doubtful; see the notes after them.", "values": {"magnetic_order": "ferromagnetic", "kind_of_order_is_decided_in_this_method": false, "net_moment_μB_per_formula_unit": 3.0, "magnetisation_T": 0.18, "site_moments_μB": {"Mn": 2.53}, "with_spin_orbit": {"sizes_of_spin_moments_μB": {"Mn": 2.53}, "net_spin_moment_μB_per_formula_unit": 3.0}, "without_it_on_the_same_k_points": {"sizes_of_spin_moments_μB": {"Mn": 2.53}, "net_spin_moment_μB_per_formula_unit": 3.0}, "list_of_orders": [{"order": "spins opposed in all of the Mn–Mn pairs at 5.05 Å, all at 5.35 Å and none at 7.40 Å", "energy_meV_per_magnetic_atom": -0.1}, {"order": "parallel spins", "energy_meV_per_magnetic_atom": 0}, {"order": "spins opposed in none of the Mn–Mn pairs at 5.05 Å, none at 5.35 Å and half at 7.40 Å", "energy_meV_per_magnetic_atom": 0.8}, {"order": "spins opposed in all of the Mn–Mn pairs at 5.05 Å, all at 5.35 Å and all at 7.40 Å", "energy_meV_per_magnetic_atom": 1.5}]}, "structure": {"cell": {"a": 5.047, "b": 5.349, "c": 7.396, "alpha": 94.67, "beta": 90.07, "gamma": 90.02}, "sites": [["Li", "1a", 0, 0, 0], ["Li", "1a", 0.0018, 0.0133, 0.4663], ["Li", "1a", 0.4921, 0.5086, 0.4733], ["Li", "1a", 0.4925, 0.5325, 0.9883], ["Mn", "1a", 0.4923, 0.9485, 0.2596], ["Sn", "1a", 0.9969, 0.4416, 0.7677], ["W", "1a", 0.5035, 0.9429, 0.76], ["W", "1a", 0.9908, 0.4461, 0.2667], ["O", "1a", 0.1235, 0.4112, 0.0303], ["O", "1a", 0.1791, 0.0973, 0.7145], ["O", "1a", 0.1968, 0.7279, 0.3346], ["O", "1a", 0.2926, 0.2267, 0.3366], ["O", "1a", 0.337, 0.6169, 0.7157], ["O", "1a", 0.3725, 0.9148, 0.0264], ["O", "1a", 0.619, 0.9308, 0.5245], ["O", "1a", 0.6708, 0.2409, 0.8448], ["O", "1a", 0.6891, 0.6248, 0.2164], ["O", "1a", 0.7995, 0.1206, 0.2157], ["O", "1a", 0.8011, 0.7578, 0.8468], ["O", "1a", 0.8678, 0.4203, 0.5107]], "relaxed_in": "r²SCAN+U (U = 1.7 eV on Mn and 3 eV on W)", "starting_structure": "a calculated one from the Materials Project"}, "ground_state": {"method": "r²SCAN+U", "program": "dft", "energy_above_hull_meV_per_atom": 59}, "notes_on_the_results": {"notes": ["By their coarse meshes of k-points, the list's energies can be several meV off.", "The magnetic order is undecided, since the lowest states are too close to rank with confidence. One of them has opposed spins and no net moment, and the values are for another.", "No state is clearly lower than this one, of those found from ten collinear starts. The list's distances and energies, per Mn, are from rougher runs with fewer k-points, on the structure relaxed from parallel spins. With the full k-points, and relaxed only where that promised a gain, the best other state lies 0.1 meV per Mn lower. That is so slight that parallel spins are shown by convention. The gap depends on the order: in r²SCAN+U and on the same k-points, another state, with opposed spins and no net moment, has a gap that is 0.17 eV wider. In the rougher runs, an opposed order at +2.1 meV per Mn has a gap in r²SCAN+U that is 0.41 eV wider than parallel spins'. The list leaves out further states, from +1.5 up."]}}